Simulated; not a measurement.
{"material": "amorphous Ag₁₃P₉Te₇₃Se₅", "family": "selector and phase-change alloys", "design": {"base": "Te", "second": "Ag", "second_percent": 13, "third": "P", "third_percent": 9, "fourth": "Se", "fourth_percent": 5}, "nominal_atomic_percent": {"Ag": 13.0, "P": 9.0, "Se": 5.0, "Te": 73.0}, "method": "One cell of this glass, which learned potentials quenched from the melt and DFT then relaxed. One cell's values scatter about the glass's. The melts were cooled under a load, which was chosen to bring six trial glasses near their measured densities. So fast a quench leaves more disorder than a real glass has, and the composition may really crystallise or unmix. VASP then calculated the cells in r²SCAN+rVV10 at one k-point, without spin. A cell counts as relaxed if no force is over 0.15 eV/Å. A learned potential proposes how the ions follow a strain or a field, and directions in which it slides are pinned. That can leave one cell's modulus a fifth too high. The moduli are Voigt's averages, an upper bound. Neighbours are counted within 0.4 Å of the sum of their covalent radii but not across four-membered rings, and their means are over the atoms. The mean bond length averages each kind of bond's median. The formation energy is from the elements' crystals and molecules, whose runs had their own cutoff and k-meshes, with no correction. The electrons' responses are plain r²SCAN's. The spectrum is of independent electrons on a finer mesh, with the empty bands raised by HSE06's shift. Tauc's line is fitted where α is 100,000 to 400,000 per cm. The index is at 1550 nm, from that spectrum alone. The index leaves out the defects' absorption, below the Tauc gap or under 0.25 eV in r²SCAN. A nearly gapless cell's index can be a fifth from the others'.", "check_against_measurements": {"summary": "Against measurements on chalcogenide films and glasses, this method's mean error, and its root-mean-square error in a change, were: density 3% low and 4% (32 cases, and 1 with no value); Young's modulus 14% low and 20% (32 cases); index 7% high and 11% (18 cases); dielectric constant κ 4% high and 24% (8 cases, and 2 with no value); Tauc gap 22% low and 29% (27 cases). Over amorphous materials of all sorts, they were 1% high and 2% for 50 bond lengths, and 1% high and 13% for 53 coordination numbers. Between like materials the Tauc gap did no better than predicting no change. There were too few cases to judge dielectric constant κ. No formation energy or thermal conductivity was compared.", "properties": {"density": {"bar": "met", "least_change_taken_as_resolved": "10%"}, "Young's modulus": {"bar": "missed, with an error in a change of 20%, against a bar of 13% and 44% for predicting no change", "least_change_taken_as_resolved": "22%"}, "refractive index": {"bar": "missed, with an error in a change of 11%, against a bar of 3.5% and 22% for predicting no change", "least_change_taken_as_resolved": "13%"}, "mean bond length": {"bar": "missed, with an error in a change of 2.7% among films, against a bar of 2% and 22% for predicting no change", "least_change_taken_as_resolved": "4%"}, "mean coordination number": {"bar": "missed, with an error in a change of 13% (15% among films), against a bar of 10% and 69% for predicting no change", "least_change_taken_as_resolved": "17%"}}, "failed": {"Tauc gap, between like materials": "an error in a change of 29%, against a bar of 9% and 24% for predicting no change"}}, "atoms_in_the_cell": {"Ag": 13, "P": 9, "Se": 5, "Te": 73}, "density_g_per_cm3": 5.939, "youngs_modulus_gpa": 23.417, "mean_coordination": 3.0, "mean_bond_length_angstrom": 2.776, "formation_energy_ev_per_atom": 0.106, "bulk_modulus_gpa": 21.971, "shear_modulus_gpa": 8.854, "failures": [], "structure_from_the_learned_potential": {"cubic_cell_side_angstrom": 14.451, "positions_angstrom": {"Ag": [[9.367, 11.23, 0.406], [9.522, 13.973, 7.575], [13.546, 11.26, 12.616], [9.582, 1.382, 1.609], [8.599, 2.162, 7.303], [6.887, 3.204, 9.305], [1.464, 3.628, 0.208], [12.505, 14.338, 5.175], [13.936, 1.533, 3.28], [3.683, 5.922, 9.39], [12.2, 5.73, 2.136], [1.768, 13.155, 1.089], [0.692, 6.747, 1.799]], "P": [[4.593, 2.565, 10.004], [4.165, 4.571, 0.709], [5.979, 5.624, 14.381], [8.503, 6.472, 3.409], [12.317, 7.114, 7.228], [9.404, 9.046, 11.607], [7.417, 9.955, 11.115], [13.335, 6.071, 14.192], [11.766, 4.606, 13.544]], "Se": [[10.224, 3.374, 10.49], [9.815, 8.907, 9.389], [5.168, 1.109, 6.138], [4.235, 6.915, 5.888], [11.907, 4.908, 7.541]], "Te": [[8.96, 6.653, 12.386], [1.843, 12.819, 4.698], [2.412, 9.131, 10.629], [6.081, 7.262, 9.572], [8.312, 0.791, 9.857], [0.201, 4.656, 7.109], [11.66, 0.138, 12.92], [4.415, 5.507, 3.062], [1.132, 7.088, 8.991], [1.799, 9.782, 13.818], [6.241, 3.562, 6.554], [13.833, 6.577, 4.232], [13.051, 0.552, 9.341], [0.484, 13.762, 13.227], [5.732, 12.876, 2.797], [7.863, 2.478, 3.484], [9.956, 3.605, 5.114], [3.569, 4.206, 11.554], [1.054, 3.825, 2.942], [10.045, 7.507, 6.293], [12.545, 8.115, 12.977], [8.468, 8.482, 0.197], [12.315, 10.132, 0.432], [7.477, 0.013, 0.405], [10.289, 7.803, 2.22], [10.194, 13.192, 4.257], [0.517, 9.763, 1.869], [3.565, 0.662, 2.186], [8.646, 5.338, 9.695], [2.045, 13.001, 10.547], [4.497, 0.454, 11.405], [11.687, 2.987, 2.447], [5.895, 10.956, 6.151], [11.578, 12.457, 9.03], [7.624, 11.994, 12.698], [4.734, 7.994, 1.826], [12.888, 9.237, 4.168], [0.589, 2.996, 9.487], [7.633, 0.112, 5.178], [3.286, 4.563, 6.934], [0.92, 1.255, 5.749], [7.815, 10.916, 2.848], [2.773, 7.082, 14.348], [3.376, 2.604, 4.232], [5.331, 2.186, 0.413], [2.882, 1.807, 8.175], [3.997, 11.394, 1.1], [0.708, 5.508, 12.494], [7.969, 4.966, 1.404], [11.387, 1.736, 6.916], [8.292, 11.365, 7.489], [0.225, 10.845, 10.077], [4.582, 10.038, 8.593], [10.245, 10.262, 5.738], [1.78, 1.818, 12.503], [9.159, 1.606, 13.188], [14.327, 13.552, 7.219], [13.025, 2.587, 14.394], [6.066, 13.648, 9.37], [12.451, 4.512, 11.096], [10.979, 13.312, 1.539], [12.263, 8.14, 9.554], [10.878, 12.082, 11.723], [7.052, 8.476, 4.142], [13.806, 10.078, 6.64], [6.664, 6.555, 6.706], [5.776, 8.434, 12.247], [6.876, 3.812, 12.84], [1.705, 8.666, 6.562], [2.745, 10.183, 3.964], [14.007, 13.195, 2.964], [4.832, 11.945, 12.892], [3.277, 12.48, 8.062]]}}, "structure_relaxed_by_dft": {"cubic_cell_side_angstrom": 14.712, "positions_angstrom": {"Ag": [[9.771, 10.617, 14.183], [9.908, 14.258, 8.015], [13.811, 12.003, 13.074], [9.717, 1.655, 1.645], [8.398, 1.777, 7.287], [6.871, 3.248, 9.333], [1.22, 3.558, 0.236], [12.407, 14.61, 5.397], [14.038, 1.69, 3.543], [3.7, 5.988, 9.561], [12.588, 5.92, 2.174], [1.43, 13.859, 1.913], [0.978, 6.896, 2.14]], "P": [[4.608, 2.614, 10.206], [4.455, 4.376, 0.719], [6.19, 5.526, 0.046], [8.876, 6.748, 3.664], [12.591, 7.428, 7.498], [9.57, 9.103, 11.875], [7.594, 9.952, 11.236], [13.343, 6.115, 14.456], [11.84, 4.648, 13.729]], "Se": [[10.279, 3.541, 10.503], [10.306, 9.334, 9.755], [4.96, 1.222, 6.292], [4.307, 6.881, 5.841], [12.283, 5.194, 7.748]], "Te": [[9.171, 6.567, 12.441], [2.112, 13.04, 4.522], [2.261, 9.219, 10.734], [6.084, 7.43, 9.646], [8.27, 0.846, 9.978], [0.026, 4.629, 7.018], [11.902, 0.072, 13.188], [4.537, 5.454, 3.042], [1.223, 7.326, 8.949], [1.884, 9.878, 14.205], [6.167, 3.518, 6.6], [14.055, 6.846, 4.335], [13.376, 0.802, 9.5], [1.194, 13.753, 13.891], [6.379, 12.521, 2.547], [7.811, 2.668, 3.36], [9.915, 3.7, 5.22], [3.546, 4.21, 11.708], [0.993, 3.949, 2.931], [10.26, 7.768, 6.642], [12.708, 8.231, 13.244], [8.385, 8.16, 0.108], [12.459, 10.382, 0.298], [7.997, 14.504, 0.329], [10.532, 7.903, 2.175], [10.009, 13.542, 4.36], [0.57, 10.008, 2.017], [3.865, 0.597, 2.268], [8.6, 5.449, 9.683], [2.037, 13.194, 10.677], [4.641, 0.565, 11.684], [11.894, 3.15, 2.511], [6.204, 11.58, 6.469], [11.987, 12.877, 9.268], [7.763, 12.085, 12.751], [4.815, 7.995, 1.882], [13.126, 9.502, 4.281], [0.573, 3.179, 9.454], [7.596, 0.129, 5.103], [3.356, 4.612, 7.055], [1.118, 1.095, 5.601], [8.404, 10.619, 2.407], [2.705, 7.224, 14.693], [3.267, 2.564, 4.186], [5.762, 2.178, 0.713], [2.921, 1.869, 8.304], [4.364, 11.306, 0.957], [0.62, 5.564, 13.0], [8.188, 5.133, 1.674], [11.296, 1.911, 6.934], [8.627, 11.733, 7.81], [0.168, 11.088, 10.528], [4.646, 10.468, 8.564], [10.472, 10.478, 6.084], [1.744, 1.7, 12.978], [9.464, 1.663, 13.487], [14.35, 13.979, 7.348], [13.113, 2.66, 14.688], [6.028, 13.992, 9.598], [12.533, 4.497, 11.314], [11.003, 13.772, 1.687], [12.713, 8.375, 9.853], [11.096, 12.384, 11.919], [7.406, 8.686, 4.288], [14.358, 10.423, 6.629], [6.658, 6.785, 6.856], [6.115, 8.47, 12.597], [7.281, 4.041, 13.098], [1.843, 8.807, 6.498], [2.821, 10.353, 3.797], [13.536, 13.613, 2.988], [4.958, 12.222, 13.075], [2.88, 12.618, 8.096]]}}, "run_times": ["melt and quench on the learned potential PET-MAD-S 1.6 (with VASP's single points, to correct its pressure), 6 runs (100 atoms): 3,530 to 5,044 s each on 4 vCPUs (AMD EPYC, Intel Xeon).", "r²SCAN+rVV10 relaxation in VASP, 6 runs (100 atoms): 1,788 to 3,728 s each on 16 vCPUs (AMD EPYC).", "a step, with no result, 4 runs: 69 to 195 s each on 16 vCPUs (AMD EPYC, Intel Xeon).", "r²SCAN+rVV10 elastic constants in VASP, 5 runs (100 atoms): 1,131 to 2,016 s each on 16 vCPUs (AMD EPYC, Intel Xeon).", "HSE06 levels in VASP, 4 runs (100 atoms): 288 to 446 s each on 16 vCPUs (AMD EPYC, Intel Xeon).", "r²SCAN optical spectrum in VASP, 4 runs (100 atoms): 709 to 988 s each on 16 vCPUs (AMD EPYC, Intel Xeon).", "r²SCAN+rVV10 elastic constants in VASP, with no result: 276 s on 16 vCPUs (Intel Xeon)."]}